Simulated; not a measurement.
{"formula": "HgS", "space_group": "Pmmn", "property": "orbital make-up of the electronic states", "method": {"name": "r²SCAN+rVV10, with Löwdin's projections of the states", "program": "our DFT code", "known_error": "In our tests on 61 crystals, our DFT code and VASP agreed within 0.05 eV on a centre and 1 point on a share nine times in ten, but another choice of orbitals often changes a share by 10 to 60% of itself, and typically moves a centre by 0.1 eV, or by 0.3 for an early metal's d and 0.7 for a metal's p."}, "notes": ["Our DFT code projects the states on free atoms' orbitals, made orthogonal by Löwdin's method, and our own script averages over energy, so counts and shares are approximate.", "A shell's centre is the mean energy of the middle 80% of its filled states, over all its element's atoms, and its marks are the means around their 10% and 90% points. Its count includes its share of the bonds, so a formally empty shell has one too.", "Energies are from the valence-band top, and states are counted down to −17 eV. A shell may have gaps between its marks, so its centre is a mean and needn't be a level. Weight in a distant band can pull a mark far out, and the centre too.", "The shares of the highest filled and the lowest empty state are means over any states that are degenerate with them. Those within 0.3 eV can differ, since a flatter band nearby can outweigh that state.", "These states are calculated without spin–orbit coupling, which would split Hg 5d."], "caution": "Some of these results are doubtful; see the notes after them.", "values": {"filled_shells": {"Hg 5d": {"electrons_per_atom": 9.9, "centre_eV": -6.63, "lower_mark_eV": -7.3, "upper_mark_eV": -5.1}, "S 3p": {"electrons_per_atom": 5.0, "centre_eV": -2.64, "lower_mark_eV": -6.7, "upper_mark_eV": -0.8}}, "shares_within_0.3_eV_of_the_valence_band_top_percent": {"S 3p": 83, "Hg 5d": 13, "the rest": 4}, "shares_within_0.3_eV_of_the_conduction_band_bottom_percent": {"S 3p": 40, "Hg 5d": 4, "the rest": 56}, "shares_of_the_highest_filled_state_percent": {"S 3p": 83, "Hg 5d": 16, "the rest": 2}, "shares_of_the_lowest_empty_state_percent": {"S 3p": 35, "Hg 5d": 4, "the rest": 62}}, "structure": {"origin_choice": 2, "cell": {"a": 4.221, "b": 12.604, "c": 5.672}, "sites": [["Hg", "2a", 0.25, 0.25, 0.0005], ["Hg", "4e", 0.25, 0.6094, 0.572], ["S", "2b", 0.25, 0.75, 0.2569], ["S", "4e", 0.25, 0.0692, 0.2108]], "relaxed_in": "r²SCAN+rVV10", "starting_structure": "a calculated one from the Alexandria database"}, "ground_state": {"method": "r²SCAN+rVV10", "program": "our DFT code", "energy_above_hull_meV_per_atom": 120, "magnetic_order": "none"}, "notes_on_the_results": {"notes": ["At the conduction-band bottom the band is so light that few k-points lie near it, so the shares within 0.3 eV of it may be off by 10 points.", "The rest of the states lies in shells that aren't named, such as most elements' outer s, or in no orbital, as between the atoms. At the conduction-band bottom it is so large that the named shells are a poor description. Most metals' empty p shells aren't projected on, so their neighbours' counts and shares take in part of that weight.", "The remaining notes are on the crystal's structure and ground state.", "The crystal's relaxation moved far from the starting structure.", "The crystal lies 120 meV per atom above another structure of this formula, a measured one (COD 9012082) in space group P3_221.", "In r²SCAN+rVV10, a gap as narrow as this crystal's is often half the real one, or less."]}, "run_times": {"this_property": ["Our DFT code, r²SCAN+rVV10 single point with density of states (12 atoms, 105 k-points, 650-point k-mesh for the density of states): 27 s on 16 vCPUs (AMD EPYC)."]}}